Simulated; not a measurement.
{"formula": "TlAgTcBr6", "space_group": "P312", "property": "band gap", "method": {"name": "HSE06, without phonons or spin–orbit coupling", "program": "dft", "known_error": "In our one test on a magnet of a 4d or 5d metal HSE06's gap was about 2 eV wider than the measured one, and in 44 magnetic insulators of 3d metals it missed by 0.7 eV on average."}, "notes": ["Whether the gap is direct is judged in the zone of the magnetic cell, which is twice as large as the crystal's primitive cell and folds its bands.", "Spin–orbit coupling, which is left out, may change this gap.", "The remaining notes are on the crystal's structure and ground state.", "r²SCAN+rVV10 can choose the wrong magnetic order, or give one to a crystal that really has none."], "caution": "The crystal's structure or ground state is in some doubt; see the notes after the results.", "values": {"band_gap_eV": 1.76, "gap_type": "indirect", "least_direct_gap_eV": 1.84, "band_gap_with_spin_orbit_eV": null}, "structure": {"cell": {"a": 7.058, "c": 6.655}, "sites": [["Tl", "1a", 0, 0, 0], ["Ag", "1d", "1/3", "2/3", 0.5], ["Tc", "1f", "2/3", "1/3", 0.5], ["Br", "6l", 0.387, 0.0338, 0.7211]], "relaxed_in": "r²SCAN+rVV10", "starting_structure": "a calculated one from the Alexandria database"}, "ground_state": {"method": "r²SCAN+rVV10", "program": "dft", "energy_above_hull_meV_per_atom": 64, "band_gap_eV": 0.98, "band_gap_with_spin_orbit_eV": 0.89, "magnetic_order": "antiferromagnetic"}, "notes_on_the_results": {"notes": ["HSE06 with spin–orbit coupling isn't set up here for magnets. The change that the coupling makes in r²SCAN+rVV10 would leave a gap of 1.67 eV, but what it does to this partly filled shell there needn't hold in HSE06.", "The remaining notes are on the crystal's structure and ground state.", "In its magnetic order, a distortion strains the crystal by up to 0.9% and shifts atoms by up to 0.03 Å, which is averaged out in the structure that is given."]}, "run_times": {"this_property": ["HSE06 single point with band energies (18 atoms, 18 k-points, bands at 6 k-points, spin-polarised): 94 s on 32 vCPUs (Intel Xeon)."]}}